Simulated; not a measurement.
{"formula": "ZrCo4Au", "space_group": "F-43m", "property": "magnetic moments under pressure", "method": {"name": "r²SCAN, from cells of slightly less and more volume with the shape and atoms relaxed, at 0 K", "program": "dft", "known_error": "In our tests of r²SCAN on three strongly magnetic metals, the net moment's fall with pressure was within 12% of the measured one in two of them, but three times too small in YFe₂, and in 29 crystals whose d ln m/d ln V was 1 or more, another meta-GGA found no magnetic order in half, and typically differed by a factor of two in the rest."}, "notes": ["The values leave out spin–orbit coupling.", "The remaining notes are on the crystal's structure and ground state.", "r²SCAN puts the magnetic metals Cr, Fe and Co too low in energy beside many of their compounds, so one that has been made can seem unstable, most of all where that element is among its competing phases.", "r²SCAN can give a metal moments that are too large, or that the real one lacks, and can choose the wrong order."], "caution": "Some of these results are doubtful; see the notes after them.", "structure": {"cell": {"a": 6.857}, "sites": [["Zr", "4a", 0, 0, 0], ["Co", "16e", 0.6258, 0.6258, 0.6258], ["Au", "4c", 0.25, 0.25, 0.25]], "relaxed_in": "r²SCAN", "starting_structure": "a calculated one from the Alexandria database"}, "values": {"log_moment_slope_with_log_volume": 0.95, "hydrostatic_bulk_modulus_GPa": 179}, "ground_state": {"method": "r²SCAN", "program": "dft", "energy_above_hull_meV_per_atom": 46, "magnetic_order": "ferromagnetic"}, "notes_on_the_results": {"notes": ["With 2% less and more volume (steps of 0.02 in ln V), and the shape and atoms relaxed, in the same magnetic order, the pressure changes by +3.74 and −3.43 GPa, which is a bulk modulus of 179 GPa.", "The integral of the spin density's size, which is 1.43 μB per atom, changes by −1.95% when squeezed and by +1.83% when stretched, so d ln m/d ln V is 0.95. The net moment changes by −0.113 and +0.104 μB per formula unit.", "Its elastic constants didn't settle whether the structure is mechanically stable, and these results are for it with its symmetry kept."]}, "run_times": {"this_property": ["r²SCAN relaxation in a fixed cell, 3 runs (6 atoms, 10×10×10 k-mesh, spin-polarised): from 7 s (1 step) to 12 s (3 steps) on 16 vCPUs (AMD EPYC), summing to 30 s."]}}